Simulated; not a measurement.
{"formula": "YAl3", "space_group": "P6_3/mmc", "property": "relaxed structure and formation energy", "method": {"name": "r²SCAN", "program": "dft", "known_error": "On alloys and other crystals with few anions or none in our tests, it missed measured formation enthalpies by 0.05 eV per atom and volumes by 1.5% on average."}, "notes": ["A learned potential took the relaxation's first steps, and DFT finished it. No distortion of lower symmetry was looked for, except any that an order of spins or orbitals brings, so the crystal may be unstable against one.", "The hull is built from a list of measured and predicted phases of these elements, in the same method. Most of those were relaxed by a learned potential and then loosely by DFT, which in a few left the potential's cell as it was.", "In our tests the cohesive energies of 22 transition metals missed by 0.4 eV per atom on average, and a compound carries its elements' errors in proportion.", "The states at the Fermi level are averaged over about 0.1 eV.", "The formation energy is relative to hcp Y (ferromagnetic in r²SCAN, unlike the real metal; the moments lower it by about 40 meV per atom) and fcc Al.", "The relaxed crystal is itself among the listed phases, one from the Materials Project."], "structure": {"cell": {"a": 6.287, "c": 4.589}, "sites": [["Y", "2c", "1/3", "2/3", 0.25], ["Al", "6h", 0.8553, 0.7106, 0.25]], "relaxed_in": "r²SCAN", "before_relaxation": {"source": "a calculated one from the Materials Project", "space_group": "P6_3/mmc", "cell": {"a": 6.266, "c": 4.595}, "sites": [["Y", "2c", "1/3", "2/3", 0.25], ["Al", "6h", 0.8548, 0.7096, 0.25]]}}, "values": {"formation_energy_eV_per_atom": -0.468, "energy_above_hull_meV_per_atom": 0, "cohesive_energy_eV_per_atom": 4.19, "band_gap_eV": 0.0, "states_at_fermi_level_per_eV_per_atom": 0.34, "unenhanced_sommerfeld_coefficient_mJ_per_K2_per_mol_of_atoms": 0.8, "density_g_per_cm3": 3.59, "volume_Å3_per_atom": 19.63, "magnetic_order": "none", "dimensions_of_bonding": 3, "is_polar": false, "nearest_neighbours_Å": {"Al–Al": 2.73, "Y–Al": 3.08}, "neighbours": {"Y": "12 Al (6 at 3.08 and 6 at 3.15 Å) [anticuboctahedron]", "Al": "6 Al (2 at 2.73 and 4 at 2.78 Å) and 4 Y (2 at 3.08 and 2 at 3.15 Å)"}, "lowest_mixture_of_other_formulas": [{"formula": "YAl4", "space_group": "Imma", "share_of_atoms": 0.625, "formation_energy_eV_per_atom": -0.357, "structure_is_by_analogy": true}, {"formula": "YAl2", "space_group": "Fd-3m", "share_of_atoms": 0.375, "formation_energy_eV_per_atom": -0.581, "structure_is_from": "the Materials Project"}], "energy_above_that_mixture_meV_per_atom": -27}, "measured": ["The measured enthalpy of formation is −0.481 ± 0.019 eV per atom, at 298 K, by high-temperature Calvet calorimetry, taken here to be of the form with space group P6_3/mmc (quoted by Gilev et al., 2021).", "A measured enthalpy of formation is usually for about 298 K, and from the elements in their standard states. It includes zero-point motion and the heat that the compound and its elements take up from 0 K, which a calculated formation energy leaves out.", "Measured on Al3Y (hexagonal, high-temperature): density 3.6 g/cm³.", "Measured on YAl3 (phase not stated): density 3.613 g/cm³ (X-ray density).", "Measured: formation enthalpy -186 kJ/mol (give or take 0.019, at 298 K, by high-temperature Calvet calorimetry).", "Measured: formation enthalpy -185.6 kJ/mol (Calvet calorimetry)."], "notes_on_the_results": {"notes": ["Another structure of this formula, one from the Materials Project in space group R-3m, lies 9 meV per atom above the crystal.", "No moments survive from a start with parallel spins."]}, "run_times": {"relaxation_and_ground_state": ["r²SCAN single point, 4 runs (8 atoms): from 2 s (288 k-points, light settings) to 8 s (80 k-points, spin-polarised) on 4 vCPUs, summing to 19 s.", "r²SCAN relaxation (8 atoms, 288 k-points, 5 steps): 20 s on 4 vCPUs (Intel Xeon).", "r²SCAN relaxation (8 atoms, 704 k-points, 5 steps): 6 s on 16 vCPUs (AMD EPYC).", "r²SCAN single point with band energies (8 atoms, 441 k-points, bands at 148 k-points): 6 s on 4 vCPUs (AMD EPYC).", "Together these used 4.6 vCPU-minutes."]}}